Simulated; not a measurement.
{"formula": "PdAu3In", "space_group": "Cmcm", "property": "relaxed structure and formation energy", "method": {"name": "r²SCAN", "program": "dft", "known_error": "On alloys and other crystals with few anions or none in our tests, it missed measured formation enthalpies by 0.05 eV per atom and volumes by 1.5% on average. Its competing phases and elements may have used any of our builds. Put on one zero, their energies agreed within 0.13 meV per atom in nine of ten, but about one magnetic run in fifty ended in another state."}, "notes": ["A learned potential took the relaxation's first steps, and DFT finished it. No distortion of lower symmetry was looked for, except any that an order of spins or orbitals brings, so the crystal may be unstable against one.", "The values with spin–orbit coupling rest on a further run, with no atom moved. All the others leave it out.", "The hull is built from a list of measured and predicted phases of these elements, in the same method. Most of those were relaxed by a learned potential and then loosely by DFT, which in a few left the potential's cell as it was.", "In our tests the cohesive energies of 22 transition metals missed by 0.4 eV per atom on average, and a compound carries its elements' errors in proportion.", "The states at the Fermi level are averaged over about 0.1 eV.", "A label such as Au1 counts that element's sites, in the structure's order.", "The formation energy is relative to fcc Pd (ferromagnetic in r²SCAN, unlike the real metal; the moments lower that metal by about 10 meV per Pd atom), fcc Au and tetragonal In.", "Our list of phases has no other structure of this formula, so none was compared."], "values": {"formation_energy_eV_per_atom": -0.251, "energy_above_hull_meV_per_atom": 0, "cohesive_energy_eV_per_atom": 3.6, "band_gap_eV": 0.0, "states_at_fermi_level_per_eV_per_atom": 0.27, "unenhanced_sommerfeld_coefficient_mJ_per_K2_per_mol_of_atoms": 0.64, "density_g_per_cm3": 15.4, "volume_Å3_per_atom": 17.52, "magnetic_order": "none", "formation_energy_with_spin_orbit_eV_per_atom": -0.253, "band_gap_with_spin_orbit_eV": 0.0, "states_at_fermi_level_with_spin_orbit_per_eV_per_atom": 0.29, "dimensions_of_bonding": 3, "is_polar": false, "nearest_neighbours_Å": {"Au–Au": 2.85, "Pd–In": 2.85}, "neighbours": {"Pd": "4 In at 2.85 Å and 8 Au (4 at 2.90, 2 at 2.96 and 2 at 3.05 Å) [cuboctahedron]", "Au1": "8 Au (4 at 2.85 and 4 at 3.01 Å), 2 Pd at 2.90 Å and 2 In at 2.91 Å [cuboctahedron]", "Au2": "4 Au at 2.85 Å, 4 In (2 at 2.91 and 2 at 2.95 Å) and 4 Pd (2 at 2.96 and 2 at 3.05 Å) [cuboctahedron]", "Au3": "8 Au (4 at 2.85, 2 at 2.88 and 2 at 3.01 Å), 2 Pd at 2.90 Å and 2 In at 3.04 Å [cuboctahedron]", "In": "4 Pd at 2.85 Å and 8 Au (4 at 2.91, 2 at 2.95 and 2 at 3.04 Å) [cuboctahedron]"}, "shortest_distances_of_other_pairs_Å": {"Pd–Pd": 3.93, "In–In": 3.93}, "lowest_mixture_of_other_formulas": [{"formula": "Au5In", "space_group": "R32", "share_of_atoms": 0.6, "formation_energy_eV_per_atom": -0.095, "structure_is_from": "Alexandria"}, {"formula": "Pd2AuIn", "space_group": "P4/mmm", "share_of_atoms": 0.4, "formation_energy_eV_per_atom": -0.478, "structure_is_from": "OQMD"}], "energy_above_that_mixture_meV_per_atom": -3}, "structure": {"cell": {"a": 4.116, "b": 21.665, "c": 3.929}, "sites": [["Pd", "4c", 0, 0.1471, 0.25], ["Au", "4c", 0, 0.5527, 0.25], ["Au", "4c", 0, 0.751, 0.25], ["Au", "4c", 0, 0.9515, 0.25], ["In", "4c", 0, 0.3483, 0.25]], "relaxed_in": "r²SCAN", "before_relaxation": {"source": "a calculated one from the Alexandria database", "space_group": "Cmcm", "cell": {"a": 4.151, "b": 21.975, "c": 3.955}, "sites": [["Pd", "4c", 0, 0.1469, 0.25], ["Au", "4c", 0, 0.5524, 0.25], ["Au", "4c", 0, 0.751, 0.25], ["Au", "4c", 0, 0.9516, 0.25], ["In", "4c", 0, 0.3483, 0.25]]}}, "notes_on_the_results": {"notes": ["The relaxed crystal is itself among the listed phases, one from Alexandria.", "No lower state came from starting with parallel spins."]}, "run_times": {"relaxation_and_ground_state": ["The learned potential PET-MAD, first guess at the structure, which DFT may not use (10 atoms): 11 s on 4 vCPUs (Intel Xeon).", "r²SCAN single point, 5 runs (10 atoms): from 14 s (243 k-points, light settings) to 28 s (528 k-points) on 4 vCPUs, summing to 98 s.", "r²SCAN relaxation (10 atoms, 243 k-points, 6 steps): 33 s on 4 vCPUs (Intel Xeon 6975P-C).", "r²SCAN single point with band energies (10 atoms, 240 k-points, bands at 212 k-points): 30 s on 4 vCPUs (Intel Xeon 6975P-C).", "r²SCAN single point with density of states (10 atoms, 100 k-points, 800-point k-mesh for the density of states): 14 s on 4 vCPUs (AMD EPYC 9R45).", "r²SCAN+SOC single point with density of states (10 atoms, 100 k-points, 800-point k-mesh for the density of states): 4.4 min on 4 vCPUs (AMD EPYC 7R43).", "Together these used 30 vCPU-minutes."]}}